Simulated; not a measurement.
{"formula": "ScZn2In", "space_group": "Cmcm", "property": "relaxed structure and formation energy", "method": {"name": "r²SCAN", "program": "dft", "known_error": "On alloys and other crystals with few anions or none in our tests, it missed measured formation enthalpies by 0.05 eV per atom and volumes by 1.5% on average. Its competing phases and elements may have used any of our builds. Put on one zero, their energies agreed within 0.13 meV per atom in nine of ten, but about one magnetic run in fifty ended in another state."}, "notes": ["DFT took every step of the relaxation. No distortion of lower symmetry was looked for, except any that an order of spins or orbitals brings, so the crystal may be unstable against one.", "The hull is built from a list of measured and predicted phases of these elements, in the same method. Most of those were relaxed by a learned potential and then loosely by DFT, which in a few left the potential's cell as it was.", "In our tests the cohesive energies of 22 transition metals missed by 0.4 eV per atom on average, and a compound carries its elements' errors in proportion.", "The states at the Fermi level are averaged over about 0.1 eV.", "The formation energy is relative to hcp Sc (ferromagnetic in r²SCAN, unlike the real metal; the moments lower that metal by about 40 meV per Sc atom), hcp Zn and tetragonal In.", "Our list of phases has no other structure of this formula, so none was compared."], "caution": "Some of these results are doubtful; see the notes after them.", "values": {"formation_energy_eV_per_atom": -0.327, "energy_above_hull_meV_per_atom": 56, "cohesive_energy_eV_per_atom": 2.67, "band_gap_eV": 0.0, "states_at_fermi_level_per_eV_per_atom": 0.44, "unenhanced_sommerfeld_coefficient_mJ_per_K2_per_mol_of_atoms": 1.03, "density_g_per_cm3": 6.64, "volume_Å3_per_atom": 18.17, "magnetic_order": "none", "dimensions_of_bonding": 3, "is_polar": false, "nearest_neighbours_Å": {"Zn–Zn": 2.8, "Sc–Zn": 2.85, "Zn–In": 2.9}, "neighbours": {"Sc": "8 Zn (4 at 2.85, 2 at 2.95 and 2 at 3.14 Å) and 4 In (2 at 2.96 and 2 at 3.01 Å) [anticuboctahedron]", "Zn": "4 Zn (3 at 2.80 and 1 at 3.21 Å), 4 Sc (2 at 2.85, 1 at 2.95 and 1 at 3.14 Å) and 4 In (2 at 2.90, 1 at 2.92 and 1 at 3.19 Å) [anticuboctahedron]", "In": "8 Zn (4 at 2.90, 2 at 2.92 and 2 at 3.19 Å) and 4 Sc (2 at 2.96 and 2 at 3.01 Å) [anticuboctahedron]"}, "shortest_distances_of_other_pairs_Å": {"In–In": 3.97}, "lowest_mixture_of_other_formulas": [{"formula": "ScZnIn", "space_group": "P6_3mc", "share_of_atoms": 0.48, "formation_energy_eV_per_atom": -0.479, "structure_is_from": "OQMD"}, {"formula": "Sc3Zn17", "space_group": "Im-3", "share_of_atoms": 0.4, "formation_energy_eV_per_atom": -0.263, "structure_is_from": "the Materials Project"}, {"formula": "ScIn3", "space_group": "Pm-3m", "share_of_atoms": 0.12, "formation_energy_eV_per_atom": -0.396, "structure_is_from": "the Materials Project"}], "energy_above_that_mixture_meV_per_atom": 56}, "structure": {"cell": {"a": 6.017, "b": 10.604, "c": 4.556}, "sites": [["Sc", "4c", 0, 0.1683, 0.25], ["Zn", "8g", 0.2331, 0.9232, 0.25], ["In", "4c", 0, 0.6533, 0.25]], "relaxed_in": "r²SCAN", "before_relaxation": {"source": "a calculated one from the Open Quantum Materials Database", "space_group": "Cmcm", "cell": {"a": 6.1, "b": 10.558, "c": 4.613}, "sites": [["Sc", "4c", 0, 0.1595, 0.25], ["Zn", "8g", 0.2447, 0.9197, 0.25], ["In", "4c", 0, 0.6607, 0.25]]}}, "notes_on_the_results": {"notes": ["In a separate calculation of its elastic constants at 0 K, a strain lowered the structure's energy, so it came out mechanically unstable. These values are for it undistorted.", "Started from a learned potential's guess instead, DFT relaxes the crystal into another form, which isn't clearly lower.", "No lower state came from starting with parallel or opposed spins."]}, "run_times": {"relaxation_and_ground_state": ["The learned potential PET-MAD, first guess at the structure, which DFT may not use (8 atoms): 12 s on 4 vCPUs (AMD EPYC).", "r²SCAN single point, 19 runs: from 6 s (8 atoms, 192 k-points, light settings) to 26 s (16 atoms, 96 k-points, spin-polarised, light settings) on 4 vCPUs (AMD EPYC), summing to 4.0 min.", "r²SCAN single point, 6 runs (16 atoms, spin-polarised, light settings): from 9 s (120 k-points) to 13 s (126 k-points) on 16 vCPUs (AMD EPYC), summing to 68 s.", "r²SCAN relaxation, 3 runs (8 atoms): from 8 s (252 k-points, 5 steps) to 13 s (576 k-points, 6 steps) on 16 vCPUs (AMD EPYC), summing to 30 s.", "r²SCAN relaxation (8 atoms, 120 k-points, 5 steps): 8 s on 4 vCPUs (AMD EPYC).", "r²SCAN single point with band energies (8 atoms, 336 k-points, bands at 250 k-points): 12 s on 16 vCPUs (AMD EPYC).", "Together these used 47 vCPU-minutes."]}}